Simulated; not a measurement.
{"formula": "GeP2Se6", "space_group": "R3", "property": "Seebeck coefficient against doping and temperature", "of": {"carriers": "holes"}, "method": {"name": "Boltzmann equation at a constant relaxation time, on HSE06's bands with spin–orbit coupling, as our own script fitted them to its levels and r²SCAN's", "program": "The DFT code and BoltzTraP2 26.3.1", "known_error": "In our tests on 16 doped crystals with gaps under 1 eV in r²SCAN, it missed 66 measured coefficients by 20 μV/K in the median, and nine in ten by under 70."}, "notes": ["BoltzTraP2 interpolated the bands from 319 k-points that symmetry leaves distinct, and misses further points near the edges by about 2 meV.", "Each mass is that of one parabolic band with as many holes and the same conductivity or Seebeck coefficient. Those are of the holes alone, and count the undoped crystal's own among them.", "The values without an axis are for grains of all orientations side by side.", "While one sign of carrier conducts, the coefficient depends on how the relaxation time changes with energy, and not on its length. The second set of values has scattering in proportion to the density of states, which in doped crystals missed measurements by more, nearly always falling short, and sometimes had the wrong sign.", "Doping only moves the Fermi level in the static crystal's bands, which is crude at 10²¹ per cm³. Phonon drag and polarons are left out, and whether the crystal can be so doped or so heated isn't calculated."], "caution": "Some of these results are doubtful; see the notes after them.", "values": {"net_doping_per_cm3": [1e+18, 1e+19, 1e+20, 1e+21], "seebeck_coefficient_microvolt_per_K": {"300 K": [668, 470, 279, 119], "600 K": [766, 568, 370, 182], "900 K": [360, 603, 412, 218]}, "seebeck_coefficient_with_scattering_by_density_of_states_microvolt_per_K": {"300 K": [583, 386, 195, 56], "600 K": [673, 495, 299, 124], "900 K": [-576, 243, 361, 181]}, "seebeck_coefficient_by_axis_microvolt_per_K": {"a": {"300 K": [665, 468, 277, 116], "600 K": [764, 566, 368, 180], "900 K": [428, 604, 412, 217]}, "c": {"300 K": [716, 518, 329, 156], "600 K": [794, 596, 398, 199], "900 K": [-102, 594, 421, 221]}}, "conductivity_over_relaxation_time_1e18_per_ohm_m_s": {"300 K": [0.02, 0.2, 2.0, 17], "600 K": [0.015, 0.15, 1.5, 14], "900 K": [0.019, 0.12, 1.2, 11]}, "conductivity_over_relaxation_time_by_axis_1e18_per_ohm_m_s": {"a": {"300 K": [0.029, 0.29, 2.8, 24], "600 K": [0.022, 0.21, 2.1, 19], "900 K": [0.024, 0.17, 1.7, 16]}, "c": {"300 K": [0.0028, 0.029, 0.29, 3.5], "600 K": [0.0031, 0.031, 0.31, 3.1], "900 K": [0.0071, 0.027, 0.26, 2.5]}}, "undoped_seebeck_coefficient_microvolt_per_K": {"600 K": -577, "900 K": -370}, "undoped_seebeck_coefficient_with_scattering_by_density_of_states_microvolt_per_K": {"600 K": -796, "900 K": -516}, "undoped_seebeck_coefficient_by_axis_microvolt_per_K": {"a": {"600 K": -512, "900 K": -319}, "c": {"600 K": -790, "900 K": -540}}, "undoped_conductivity_over_relaxation_time_1e18_per_ohm_m_s": {"600 K": 0.00053, "900 K": 0.023}, "undoped_conductivity_over_relaxation_time_by_axis_1e18_per_ohm_m_s": {"a": {"600 K": 0.0006, "900 K": 0.026}, "c": {"600 K": 0.00037, "900 K": 0.016}}, "undoped_carriers_of_each_sign_per_cm3": {"600 K": 4800000000000000.0, "900 K": 3.1e+17}, "fermi_level_below_the_valence_band_top_eV": {"300 K": [-0.13, -0.07, -0.01, 0.08], "600 K": [-0.34, -0.22, -0.1, 0.04], "900 K": [-0.56, -0.38, -0.2, -0.01]}, "conductivity_mass_in_electron_masses": {"300 K": [1.4, 1.4, 1.4, 1.6], "600 K": [1.8, 1.8, 1.9, 2.1], "900 K": [2.3, 2.3, 2.3, 2.5]}, "seebeck_mass_in_electron_masses": {"300 K": [3.9, 3.9, 4.0, 4.5], "600 K": [4.1, 4.1, 4.1, 4.1], "900 K": [3.8, 3.8, 3.8, 3.7]}, "highest_power_factor_over_relaxation_time_1e10_W_per_m_K2_s": {"300 K": 25, "600 K": 45, "900 K": 53}, "doping_at_that_power_factor_per_cm3": {"300 K": 7e+20, "600 K": 1e+21, "900 K": 1e+21}, "seebeck_coefficient_at_that_power_factor_microvolt_per_K": {"300 K": 141, "600 K": 182, "900 K": 218}, "gap_of_these_bands_eV": 1.01}, "structure": {"cell": {"a": 6.245, "c": 19.825}, "sites": [["Ge", "3a", 0, 0, 0], ["P", "3a", 0, 0, 0.2759], ["P", "3a", 0, 0, 0.3878], ["Se", "9b", 0.0048, 0.3181, 0.084], ["Se", "9b", 0.005, 0.6907, 0.9147]], "relaxed_in": "r²SCAN+rVV10", "starting_structure": "a calculated one from the Alexandria database"}, "ground_state": {"method": "r²SCAN+rVV10", "program": "dft", "energy_above_hull_meV_per_atom": 5, "magnetic_order": "none"}, "notes_on_the_results": {"notes": ["The bands are r²SCAN's, corrected by a fit to HSE06's own levels at 35 k-points. Near the edges the fit misses a point that is left out of it by about 4 meV, on average.", "The bands have a gap of 1.01 eV, against a gap of 0.58 eV in r²SCAN with spin–orbit coupling.", "Within 0.3 eV of their top, the valence bands have maxima at a point near k = (0.31, 0.32, 0.32) (2 valleys, in one spin–orbit branch), at a point near k = (0, 0, 0.71) (2 valleys, in one spin–orbit branch, 0.03 eV lower), at a point near k = (0.64, −0.33, 0.72) (2 valleys, in one spin–orbit branch, 0.05 eV lower), at Γ (one valley, in one spin–orbit branch, 0.05 eV lower) and further off at other points. Here k is in the reciprocal axes of the conventional cell. Valleys with a barrier of under 15 meV between them count as one. Where the coupling parts the spins, a valley that is named for a point may lie beside it.", "The undoped crystal's own electrons and holes change the coefficient by 10 μV/K or more up to 10¹⁸ per cm³ at 900 K, and the second set's often at heavier doping and lower temperature too. Those values hang on the gap, and on giving electrons and holes the same relaxation time.", "The undoped values hang on the gap, and the coefficient above all on the assumption that electrons and holes have the same relaxation time. At 600 K they hold only for a perfect crystal, since a real one's defects can outnumber so few carriers. At 600 K the coefficient can be tens of μV/K off, since the sums count no state over 18 kT from the Fermi level. At 300 K the gap is too wide for the sums to give them.", "The highest power factor is sought among the dopings of 10¹⁷ to 10²¹ per cm³ that give the coefficient the carriers' own sign, and leave the Fermi level within 0.5 eV of the gap. At 600 and 900 K it is still rising at one of those limits.", "The remaining notes are on the crystal's structure and ground state.", "At its size, the gap in r²SCAN+rVV10 is typically 20 to 40% too narrow, by our tests, and can be under half the real one."]}, "run_times": {"this_property": ["r²SCAN single point, 2 runs (9 atoms): 10 s (50 k-points) and 25 s (196 k-points) on 4 vCPUs (AMD EPYC).", "r²SCAN single point with band energies (9 atoms, 100 k-points, bands at 113 k-points): 13 s on 16 vCPUs (AMD EPYC).", "r²SCAN single point with band energies (9 atoms, 100 k-points, bands at 18 k-points): 18 s on 4 vCPUs (AMD EPYC).", "r²SCAN+SOC single point with band energies, 7 runs (9 atoms, 98 k-points): from 19 s (bands at 53 k-points) to 74 s (bands at 90 k-points) on 16 vCPUs, summing to 4.4 min.", "Gaussian-process model of a hybrid's correction to the bands, 3 runs: 1 to 3 s each on 4 vCPUs (AMD EPYC), summing to 6 s.", "HSE06+SOC single point with band energies, 2 runs (9 atoms, 25 k-points, light settings): 5.6 min (bands at 12 k-points) and 7.0 min (bands at 18 k-points) on 16 vCPUs (Intel Xeon).", "BoltzTraP2, band interpolation and Boltzmann transport (9 atoms, 14 bands, 319 irreducible k-points): 6 s on 4 vCPUs (AMD EPYC).", "BoltzTraP2, band interpolation and search for valleys (9 atoms, 14 bands, 319 irreducible k-points): 3 s on 4 vCPUs (AMD EPYC).", "Together these used 4.7 vCPU-hours."]}}